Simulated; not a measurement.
{"material": "amorphous Si₃₅Te₆₅", "nominal_atomic_percent": {"Si": 35.0, "Te": 65.0}, "how_its_cells_were_made": "A learned potential (a NEP) cooled 6 melts of about 100 atoms (starting temperature 1200 K) at 0.7 K/ps, under 0.3 GPa, and another, PET-MAD, annealed them. VASP, in r²SCAN+rVV10 without spin, then relaxed each glass's atoms and volume at 0 K. The melts were cooled under a load, which was chosen to bring six trial glasses near their measured densities. So fast a quench leaves more disorder than a real glass has, and the composition may really crystallise or unmix.", "cell": "Number 4 of 6. One cell's values scatter about the glass's.", "atoms_in_the_cell": {"Si": 35, "Te": 65}, "structure": {"method": "A learned potential's quench, last relaxed in r²SCAN+rVV10 by our DFT code.", "cubic_cell_side_angstrom": 15.26, "positions_angstrom": {"Si": [[6.06, 2.49, 12.0], [4.07, 6.24, 5.87], [5.83, 10.31, 0.43], [11.68, 11.23, 9.31], [9.35, 9.74, 1.68], [10.31, 6.22, 5.63], [9.16, 5.71, 12.02], [12.34, 0.78, 4.81], [11.32, 12.32, 14.87], [14.64, 5.46, 11.53], [0.97, 15.17, 1.26], [2.67, 1.45, 13.4], [10.58, 12.61, 10.89], [9.23, 13.69, 8.02], [15.21, 1.13, 7.23], [14.0, 6.47, 5.17], [7.56, 3.28, 15.05], [0.89, 8.45, 12.65], [8.63, 14.84, 6.06], [7.16, 6.83, 0.11], [7.46, 12.45, 9.04], [4.69, 11.83, 7.5], [11.17, 4.73, 12.74], [7.54, 5.2, 13.71], [13.23, 14.33, 3.44], [14.42, 5.5, 13.83], [0.29, 9.73, 5.56], [13.51, 4.3, 5.94], [0.04, 13.67, 4.38], [2.36, 9.01, 6.58], [5.96, 14.07, 4.52], [3.09, 10.35, 13.56], [5.66, 3.64, 1.15], [11.92, 12.55, 2.53], [0.76, 2.4, 12.46]], "Te": [[13.42, 11.59, 0.73], [10.78, 2.43, 13.73], [4.02, 1.24, 11.27], [10.16, 13.87, 1.24], [9.78, 3.1, 0.94], [4.7, 12.08, 12.64], [10.73, 11.88, 7.06], [1.11, 15.19, 9.13], [2.12, 1.96, 2.24], [6.94, 1.13, 13.93], [0.68, 10.93, 13.1], [4.36, 8.65, 5.03], [5.28, 4.82, 12.63], [3.28, 3.26, 15.24], [6.6, 8.74, 13.83], [15.25, 3.6, 7.65], [2.16, 14.47, 14.39], [11.3, 4.52, 7.18], [15.15, 9.51, 3.14], [1.58, 4.33, 11.08], [8.23, 11.87, 11.42], [2.68, 10.73, 8.45], [9.35, 7.18, 1.41], [9.19, 8.23, 11.49], [9.45, 8.15, 7.01], [8.15, 12.84, 4.59], [14.06, 11.23, 9.63], [2.5, 6.78, 7.8], [3.33, 8.35, 12.03], [14.6, 7.84, 10.77], [13.91, 8.29, 6.94], [9.82, 10.35, 14.53], [14.86, 12.09, 6.31], [10.93, 10.42, 3.57], [5.21, 13.61, 9.21], [13.7, 0.24, 1.23], [5.59, 15.13, 2.23], [8.1, 5.18, 9.8], [13.48, 2.84, 3.87], [7.77, 2.47, 10.13], [14.7, 3.09, 14.5], [2.88, 4.61, 4.41], [11.92, 6.69, 3.73], [0.73, 7.14, 14.84], [6.33, 0.63, 6.24], [8.02, 6.0, 4.44], [6.1, 12.67, 14.95], [0.84, 6.72, 3.73], [10.36, 14.91, 9.89], [6.28, 5.04, 6.45], [6.99, 10.14, 2.62], [6.76, 10.42, 7.72], [5.29, 6.09, 1.68], [11.03, 8.5, 9.32], [5.88, 2.45, 3.34], [1.39, 0.42, 5.26], [14.69, 0.64, 11.19], [3.38, 9.88, 0.78], [4.02, 12.56, 5.16], [12.25, 13.12, 12.7], [12.6, 4.22, 10.7], [12.92, 0.14, 7.18], [1.5, 13.0, 2.44], [9.88, 1.4, 4.84], [12.15, 6.35, 14.39]]}}, "density": {"method": "The volume that VASP's r²SCAN+rVV10 gave after the learned potential's quench.", "known_error": "It was about 4% under the measured density in 32 chalcogenide glasses and films.", "g_per_cm3": 4.33}, "thermal_conductivity": {"method": "Calculated by the harmonic theory of Allen and Feldman, in r²SCAN+rVV10 without spin, by our plane-wave PAW DFT code. That relaxed the cell's atoms again at its volume, to 0.003 eV/Å, and found its force constants by perturbation theory, at 300 eV and Γ. They were interpolated to 4×4×4 wavevectors, with the long-ranged forces of the Born charges. A mode's diffusivity sums its couplings to the others by the heat flux, and we gave that sum's delta function a Gaussian's standard deviation of 0.34 meV, which is four spacings of the lower half of the modes. The modes have Bose–Einstein statistics, and the structure is frozen at every temperature. Anharmonicity, the long free paths of sound waves, any electrons' heat and a film's interfaces are left out.", "known_error": "It usually reads low, and it failed its check on changes. For about 35 chalcogenide glasses and films at room temperature, it gave a median of about 0.75 of the measured value, and 0.6 to 1.15 for eight in ten. Most bulk selenides read about 0.7, as did Ge₂Sb₂Te₅, the best-measured film, while one laboratory's films and two Te-rich glasses mostly read high. It followed the changes among bulk Ge–Ga–Se glasses, but among like tellurides it did worse than assuming none. Other temperatures are unchecked, and many such glasses soften or crystallise below 600 K.", "at_300_k_w_per_m_k": 0.117, "along_x_y_and_z_at_300_k_w_per_m_k": [0.132, 0.12, 0.1], "by_temperature_w_per_m_k": {"100 K": 0.104, "150 K": 0.11, "200 K": 0.114, "250 K": 0.116, "300 K": 0.117, "400 K": 0.119, "500 K": 0.12, "600 K": 0.12}}, "dielectric_response": {"method": "Perturbation theory in r²SCAN+rVV10 by our DFT code, on one shifted k-point, with the ions' part from the harmonic modes at Γ. One soft mode can dominate that part in a cell.", "known_error": "These weren't checked against measurements, and defect levels in a quenched cell's gap can inflate them. In 99 chalcogenide cells the electronic constant was a median 6% above that of a method in VASP, and the static one 9%.", "electronic_dielectric_constant": 8.81, "static_dielectric_constant": 11.4, "mean_born_charges_e": {"Si": 1.6, "Te": -0.86}}, "run_times": ["r²SCAN+rVV10 relaxation, perturbation theory with a field and Allen–Feldman sums in our DFT code (100 atoms): 2,365 s on 16 vCPUs (AMD EPYC)."]}